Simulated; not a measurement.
{"formula": "Mn4Se5S", "space_group": "C2/m", "property": "plasma frequency and Fermi velocity", "method": {"name": "r²SCAN", "program": "The DFT code and BoltzTraP2 26.3.1", "known_error": "In our tests on 28 metals, its plasma frequencies missed the measured ones by 13% in the median and were mostly too high, most of all in the magnets Fe and FeSn, at 1.7 and 2.6 times the measured."}, "notes": ["BoltzTraP2 interpolated the bands from 2018 irreducible k-points. The sums over the Fermi surface are at 300 K, without spin–orbit coupling. The plasma frequency is Drude's, unscreened. All electrons are taken to have one mean free path λ, which isn't calculated. Correlations that make electrons heavier are left out.", "These are the figures of the magnetic order that is given, and can change much with that order.", "The remaining notes are on the crystal's structure and ground state.", "Without a U, r²SCAN can turn an insulating sulfide or selenide with moments into a metal, as r²SCAN did GaV₄S₈ in our tests, though most such metals had no gap in HSE06 either.", "r²SCAN can give a metal moments that are too large, or that the real one lacks, and can choose the wrong order.", "r²SCAN's large moments on Mn made several metals' volumes over 5% too large in our tests."], "structure": {"cell": {"a": 16.07, "b": 3.617, "c": 7.403, "beta": 103.23}, "sites": [["Mn", "4i", 0.167, 0, 0.593], ["Mn", "4i", 0.4969, 0, 0.247], ["Se", "2a", 0, 0, 0], ["Se", "4i", 0.3359, 0, 0.6447], ["Se", "4i", 0.3353, 0, 0.1782], ["S", "2c", 0, 0, 0.5]], "relaxed_in": "r²SCAN", "starting_structure": "a calculated one from the Alexandria database"}, "values": {"plasma_frequency_eV": 2.56, "rms_fermi_velocity_1e5_m_per_s": 4.24, "resistivity_times_mean_free_path_1e-16_ohm_m2": 36.0, "lowest_plasma_frequency_eV": 2.28, "highest_plasma_frequency_eV": 2.91, "resistivity_times_mean_free_path_along_best_axis_1e-16_ohm_m2": 28.1, "resistivity_times_mean_free_path_along_worst_axis_1e-16_ohm_m2": 48.0, "spin_polarisation_of_current_percent": 100}, "ground_state": {"method": "r²SCAN", "program": "dft", "energy_above_hull_meV_per_atom": 54, "magnetic_order": "ferromagnetic"}, "notes_on_the_results": {"notes": ["The plasma frequency is 2.91 eV along a, 2.45 along b and 2.28 normal to the ab plane, with a root mean square of 2.56.", "The resistivity times λ is 28.1 × 10⁻¹⁶ Ω m² at 6° from a, 37.0 along b and 48.0 at 6° from the normal to the ab plane, with a harmonic mean of 36.0.", "The mean plasma frequency is 2.56 eV for the majority spin and 0.00 eV for the minority spin, which add in squares. In these sums the two spins have 0.29 and 0.00 states per eV and atom. With one relaxation time, the current's spin polarisation is 100%, in favour of the majority spin."]}, "run_times": {"this_property": ["r²SCAN single point with band energies, 11 runs (10 atoms, 450 k-points, spin-polarised): from 20 s (bands at 112 k-points) to 53 s (bands at 320 k-points) on 16 vCPUs (AMD EPYC), summing to 8.0 min.", "BoltzTraP2, band interpolation and Boltzmann transport, 4 runs (10 atoms, 11 bands): from 4 s (112 irreducible k-points) to 22 s (2,018 irreducible k-points) on 4 vCPUs (AMD EPYC), summing to 39 s.", "Together these used 2.2 vCPU-hours."]}}